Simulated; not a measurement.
{"step": "Ni(tmeda)Cl2* + Al(C2H5)3* → Ni(tmeda)Cl* + Al(C2H5)3Cl*", "abbreviations": {"tmeda": "tetramethylethylenediamine, C6H16N2"}, "face": "NiAl(110)", "about": "Part of a network of reactions for the thermal atomic layer deposition of NiAl on itself. The slab was cut from the crystal at rev-vdW-DF2's lattice (a = 2.881 Å), and is 6.2 Å thick, with its lowest 50% of atoms held and Al and Ni outermost. In rev-vdW-DF2 it had the lowest surface energy of 8 endings of 5 low-index faces that aren't polar, each in its smallest cell, at chemical potentials midway between those of the film's equilibria with its two neighbouring solids. In rev-vdW-DF2's tests of this slab with Cl, CO and an adatom, a finer k-mesh than the energies' moved an energy of adsorption by up to 0.02 eV (1.2%), a wider cell (where the site was the same) by 0.01 eV (1.1%), and more held layers by 0.04 eV (2.9%), where the percentages are of those energies' mean size.", "method": "Plane-wave PAW DFT in our DFT code. rev-vdW-DF2 made the structures and vibrations, from starts that learned potentials proposed, and r²SCAN+rVV10, optB88-vdW and RPBE are single points on those structures. optB88-vdW is close kin to rev-vdW-DF2, so their agreement shows little, and RPBE has no dispersion, so it binds large fragments too weakly. A star marks what is adsorbed. Each fragment is alone in its cell on a clean face, where a film that grows is crowded and rough. Energies are electronic, with no zero-point energy unless they say so. The slab is Al56Ni56, with its lowest 56 atoms held, in a cell of 1.64 nm² by 27.5 Å, with a dipole correction. Its k-mesh is 2×2 shifted for structures and 3×3 for energies, which are extrapolated from a Gaussian smearing of 0.2 eV. Each energy had a search for lower electronic states. rev-vdW-DF2's also tested for a magnet, and the other methods have spin only where it found one. Wavenumbers are with the slab held still, so by the reduced mass the stretch of a bond to one of its atoms is too low, by up to about half where that atom is much the lighter. Reactants and products are each at their lowest found, and apart, from runs that aren't among those timed here. For a metal complex that any cycle doses, a whole silane, H2, O2, O3 and N2O, that is only among the forms in which it lands from the gas. Atoms count as bonded within 1.22 times the sum of their covalent radii plus 0.1 Å, and hollows of different stacking aren't told apart.", "search": "The learned potential PET-MAD began 36 scans and 80 guesses with the bonds half made, and refined the lowest. Another learned potential climbed from 32 copies of the lowest tops. DFT tried 1 of the lowest paths, and a lower one may exist. Moves between sites and conformers are taken to be faster than the step. One calculator jumped between all these structures, which is the likely cause of any warning on its trajectory's energy.", "known_errors": ["Against 15 barriers of small molecules on Ru, Rh, Ir and NiAl, derived from measurements (three are those of functionals that match molecular beams, one of them RPBE), the mean absolute error was 0.41 eV (46% of the mean size) in rev-vdW-DF2, 0.50 (55%) in r²SCAN+rVV10, 0.35 (39%) in optB88-vdW and 0.16 (18%) in RPBE. On average rev-vdW-DF2 put the 7 from the gas 0.56 eV (77%) too low, the 5 splittings on the surface 0.29 eV (31%) too low and the 3 recombinations 0.28 eV (22%) too high. In rev-vdW-DF2, 29 differences between them of over 0.2 eV (0.87 on average) were 58% off, and 86% had the right sign. So rev-vdW-DF2 missed our pass mark (0.2 eV and 25%, with differences under 50% off and 85% right in sign). RPBE met it. Trends between faces are barely tested. No measured case had a halogen, a precursor or a large ligand, or was on Mo or a silicide.", "In all 26 whole reactions that were checked against tabulated enthalpies (of metal halides, carbonyls and RuO₄), all four methods put the way from the gaseous precursor to the film too far uphill, by a mean 1.6 to 1.9 eV a molecule (47% to 57% of the mean size). Their spread doesn't show this error, and how it's shared among the steps is unknown.", "A random 162 steps were searched again on PET-MAD alone, about three times as hard and from another seed. In rev-vdW-DF2 its top was over 0.1 eV lower (about 14% of a typical barrier) in 24, and that much higher in 11. Only 10 of the lower ones were converged saddles that lead to the products, and those were at most 0.5 eV lower.", "As a test of the program alone, VASP made r²SCAN+rVV10 single points on the same structures for 1099 steps of smaller fragments without spin. Its barriers differed from our DFT code's by a mean 0.004 eV (0.6% of their mean size), and by at most 0.03."], "outcome": "On the lowest proposed path DFT couldn't converge this step's saddle, so the barrier is only an estimate, which may be too high or too low. The top is no stationary point: DFT relaxed it with its reacting coordinates held where PET-MAD's path was highest, and with springs on any other bond within the adsorbate that was about to part. ", "reaction_energy_eV": {"rev-vdW-DF2": -0.8, "r²SCAN+rVV10": -0.38, "optB88-vdW": -0.85, "RPBE": -0.69, "range": "0.47 eV, 69% of their mean size (0.47 eV without RPBE)", "signs": "agree"}, "in_rev-vdW-DF2": {"apart": {"Ni(tmeda)Cl2*": "Cl to 1 Al and 1 Ni; Cl to 1 Al", "Al(C2H5)3*": "Al to 2 Al and 2 Ni; C to 1 Al", "Al(C2H5)3Cl*": "C to 1 Al; Cl to 1 Al", "Ni(tmeda)Cl*": "Ni to 2 Al and 2 Ni; N to 1 Al; Cl to 1 Ni"}, "at_the_top": {"bonds_to_the_slab_Å": {"Cl26–Al(s)": [2.39], "Cl27–Al(s)": [2.43], "Cl27–Ni(s)": [2.44], "Al28–Ni(s)": [2.42], "Al28–Al(s)": [2.86], "C36–Al(s)": [2.14]}, "own_bonds_Å": {"Ni1–N6": 2.07, "C2–N6": 1.48, "N6–C7": 1.48, "N6–C11": 1.48, "C11–C14": 1.52, "Ni1–N17": 2.0, "C14–N17": 1.49, "N17–C18": 1.48, "N17–C22": 1.48, "Ni1–Cl26": 2.18, "Al28–C29": 2.02, "C29–C32": 1.53, "Al28–C36": 2.42, "C36–C39": 1.53, "Al28–C43": 2.02, "C43–C46": 1.54}, "bader_charge_e": -0.87, "bader_charges_e": {"Ni1": 0.58, "C2": 0.29, "N6": -0.93, "C7": 0.31, "C11": 0.31, "C14": 0.3, "N17": -0.93, "C18": 0.29, "C22": 0.28, "Cl26": -0.73, "Cl27": -0.73, "Al28": 2.08, "C29": -0.61, "C32": 0.03, "C36": -0.7, "C39": 0.01, "C43": -0.63, "C46": 0.03}, "work_function_eV": {"clean": 4.87, "with_it": 3.21}, "d_band_centre_of_the_bonded_atoms_when_clean_eV": -1.54, "moment_of_the_cell_μB": 0.97, "largest_move_of_a_slab_atom_Å": 0.35, "structure_Å": "Ni1 0.00 0.00 3.67; C2 -2.19 1.52 4.82; H3 -1.61 2.40 4.52; H4 -2.88 1.79 5.64; H5 -2.77 1.19 3.95; N6 -1.28 0.43 5.24; C7 -2.08 -0.73 5.66; H8 -2.74 -1.04 4.84; H9 -1.41 -1.57 5.90; H10 -2.70 -0.49 6.55; C11 -0.38 0.87 6.33; H12 -0.92 1.52 7.05; H13 -0.07 -0.03 6.88; C14 0.82 1.60 5.77; H15 1.53 1.87 6.58; H16 0.51 2.53 5.27; N17 1.50 0.76 4.75; C18 2.26 -0.34 5.40; H19 2.76 -0.93 4.62; H20 3.01 0.07 6.09; H21 1.58 -1.00 5.95; C22 2.46 1.59 3.97; H23 2.94 0.97 3.21; H24 3.23 2.01 4.64; H25 1.92 2.41 3.48; Cl26 -1.53 -0.85 2.37; Cl27 1.97 -1.34 1.98; Al28 2.82 -4.62 2.16; C29 4.42 -4.20 3.32; H30 5.23 -4.87 2.99; H31 4.15 -4.55 4.33; C32 4.97 -2.78 3.38; H33 5.27 -2.42 2.38; H34 5.86 -2.70 4.03; H35 4.22 -2.06 3.76; C36 3.14 -6.99 2.48; H37 2.40 -7.80 2.42; H38 2.65 -6.35 3.25; C39 4.46 -7.51 3.06; H40 5.35 -6.99 2.66; H41 4.59 -8.58 2.80; H42 4.50 -7.41 4.16; C43 1.03 -4.48 3.09; H44 0.46 -5.41 2.88; H45 0.42 -3.67 2.64; C46 1.13 -4.23 4.60; H47 1.67 -5.05 5.11; H48 1.69 -3.31 4.82; H49 0.14 -4.14 5.08; Al(s) -1.48 -0.11 0.10; Al(s) 3.29 -1.85 0.00; Ni(s) 0.91 -0.95 -0.19; Al(s) 3.24 -6.79 0.35; Ni(s) 3.19 -4.32 -0.21"}}, "notes": ["Ni(tmeda)Cl2* is taken as it lands from the gas, with no full bond from its Ni to the slab. A form with one may be much lower, and may be the one in which it lands on another face.", "Whatever has over nine atoms other than H is in a wider cell than the rest. Each energy is taken against its own cell's clean slab.", "Past the top further bonds part, to give Ni(tmeda)* + Al(C2H5)2Cl* + C2H5* + Cl*, so the path doesn't end at the equation's products, and any backward rate follows only from detailed balance."], "run_times": ["a search for a fragment's poses with the learned potential PET-MAD (139 atoms): 612 s on 16 vCPUs (AMD EPYC).", "a search for a step's saddles with the learned potential PET-MAD (161 atoms): 6,502 s on 16 vCPUs (AMD EPYC).", "rev-vdW-DF2 search for a saddle and its ends in our DFT code, with the learned potential PET-MAD choosing the steps (161 atoms): 11,267 s on 16 vCPUs (AMD EPYC).", "rev-vdW-DF2 relaxation of a slab in our DFT code (112 atoms): 39 s on 16 vCPUs (AMD EPYC).", "rev-vdW-DF2 single point on a slab in our DFT code, with a search for lower electronic states, 2 runs (112 atoms): 33 to 406 s each on 16 vCPUs (AMD EPYC).", "r²SCAN+rVV10 single point on a slab in our DFT code, with a search for lower electronic states (112 atoms): 213 s on 16 vCPUs (AMD EPYC).", "optB88-vdW single point on a slab in our DFT code, with a search for lower electronic states (112 atoms): 73 s on 16 vCPUs (AMD EPYC).", "RPBE single point on a slab in our DFT code, with a search for lower electronic states (112 atoms): 48 s on 16 vCPUs (AMD EPYC).", "searches for saddles and their ends with a learned potential, and not DFT (161 atoms): 28 s on one shared H100.", "rev-vdW-DF2 single point on a slab in our DFT code, with a search for lower electronic states (161 atoms): 530 s on 32 vCPUs (Intel Xeon).", "r²SCAN+rVV10 single point on a slab in our DFT code, with a search for lower electronic states (161 atoms): 470 s on 32 vCPUs (Intel Xeon).", "optB88-vdW single point on a slab in our DFT code, with a search for lower electronic states (161 atoms): 247 s on 32 vCPUs (Intel Xeon).", "RPBE single point on a slab in our DFT code, with a search for lower electronic states (161 atoms): 293 s on 32 vCPUs (Intel Xeon).", "rev-vdW-DF2 force constants of an adsorbate by finite differences in our DFT code, 9 runs (161 atoms): 1,637 to 4,919 s each on 16 vCPUs (AMD EPYC, Intel Xeon)."]}